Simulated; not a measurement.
{"formula": "YZrAu2", "space_group": "Amm2", "property": "Bader charges", "method": {"name": "r²SCAN, with Bader's analysis of the density", "program": "our DFT code", "known_error": "In our tests on over 100 crystals, our DFT code's and VASP's mean charges of an element differed by 0.01 e in the median, and by about 0.3 e at most, in perchlorates, where our DFT code's match a calculation with all the electrons."}, "notes": ["Sites are numbered by element in the order of the structure's list, and are given only where an element's atoms differ by 0.05 e or more.", "A Bader charge is not an oxidation state: in a salt it's usually smaller, and in an alloy it also counts how the atoms share the space.", "Our own script averages the atoms' charges, and gives any maximum of the density on a bond between two like atoms of a non-metal or metalloid to those atoms.", "Electrons between the atoms, as in an electride, count as an atom's unless the density has a maximum there.", "The values leave out spin–orbit coupling."], "structure": {"cell": {"a": 4.5, "b": 3.612, "c": 10.808}, "sites": [["Y", "2a", 0, 0, 0], ["Zr", "2b", 0.5, 0, 0.2809], ["Au", "2a", 0, 0, 0.7319], ["Au", "2b", 0.5, 0, 0.5554]], "relaxed_in": "r²SCAN", "starting_structure": "a calculated one from the Alexandria database"}, "values": {"mean_charges_e": {"Y": 1.77, "Zr": 1.68, "Au": -1.72}, "charges_of_unlike_sites_e": {"Au1": -1.75, "Au2": -1.7}, "mean_basin_volumes_Å3": {"Y": 14.9, "Zr": 15.8, "Au": 28.6}}, "ground_state": {"method": "r²SCAN", "program": "our DFT code", "energy_above_hull_meV_per_atom": 50, "magnetic_order": "none"}, "notes_on_the_results": {"notes": ["The remaining notes are on the crystal's structure and ground state.", "The crystal's relaxation began in space group Pm with 4 atoms in the primitive cell, and ended within 0.03 Å of the higher symmetry of space group Amm2."]}, "run_times": {"this_property": ["Our DFT code, r²SCAN single point with Bader charges (4 atoms, 2,340 k-points): 20 s on 16 vCPUs (AMD EPYC)."]}}